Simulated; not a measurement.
{"formula": "Ba3Au2Al3", "space_group": "Cmcm", "property": "Bader charges", "method": {"name": "r²SCAN, with Bader's analysis of the density", "program": "our DFT code", "known_error": "In our tests on over 100 crystals, our DFT code's and VASP's mean charges of an element differed by 0.01 e in the median, and by about 0.3 e at most, in perchlorates, where our DFT code's match a calculation with all the electrons."}, "notes": ["Sites are numbered by element in the order of the structure's list, and are given only where an element's atoms differ by 0.05 e or more.", "A Bader charge is not an oxidation state: in a salt it's usually smaller, and in an alloy it also counts how the atoms share the space.", "Our own script averages the atoms' charges, and gives any maximum of the density on a bond between two like atoms of a non-metal or metalloid to those atoms.", "Electrons between the atoms, as in an electride, count as an atom's unless the density has a maximum there.", "The values leave out spin–orbit coupling."], "values": {"mean_charges_e": {"Ba": 1.14, "Au": -2.38, "Al": 0.45}, "charges_of_unlike_sites_e": {"Al1": -0.01, "Al2": 0.68}, "mean_basin_volumes_Å3": {"Ba": 30.4, "Au": 37.6, "Al": 23.6}}, "structure": {"cell": {"a": 4.525, "b": 12.395, "c": 16.929}, "sites": [["Ba", "4c", 0, 0.1483, 0.25], ["Ba", "8f", 0, 0.4584, 0.1047], ["Au", "8f", 0, 0.2538, 0.6119], ["Al", "4c", 0, 0.8472, 0.25], ["Al", "8f", 0, 0.1923, 0.035]], "relaxed_in": "r²SCAN", "starting_structure": "a calculated one from the Alexandria database"}, "ground_state": {"method": "r²SCAN", "program": "our DFT code", "energy_above_hull_meV_per_atom": 93, "magnetic_order": "none"}, "run_times": {"this_property": ["Our DFT code, r²SCAN single point with Bader charges (16 atoms, 192 k-points): 16 s on 16 vCPUs (AMD EPYC)."]}}